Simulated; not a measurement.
{"formula": "In2Ti3Se6", "space_group": "P-1", "property": "magnetic ground state among collinear orders", "method": {"name": "r²SCAN", "program": "dft", "known_error": "On metals with no moment on V to Ni or in an f shell in our tests, it told rightly whether a magnet has a net moment or is an antiferromagnet in 4 of 7, gave moments to 7 of 18 that have no magnetic order, and made weak magnets' moments several times too large. Its competing phases and elements may have used any of our builds. Put on one zero, their energies agreed within 0.13 meV per atom in nine of ten, but about one magnetic run in fifty ended in another state."}, "notes": ["The moments are spins alone, and a site's is that within a sphere whose radius is about 0.4 of its atom's shortest bond.", "A label such as Ti1 counts that element's sites, in the structure's order.", "Without a U, r²SCAN can turn an insulating sulfide or selenide with moments into a metal, as r²SCAN did GaV₄S₈ in our tests, though most such metals had no gap in HSE06 either.", "r²SCAN can give a metal moments that are too large, or that the real one lacks, and can choose the wrong order."], "caution": "Some of these results are doubtful; see the notes after them.", "values": {"magnetic_order": "antiferromagnetic", "kind_of_order_is_decided_in_this_method": false, "net_moment_μB_per_formula_unit": 0.0, "site_moments_μB": {"Ti1": [0.54, -0.54], "Ti2": [0.55, -0.55]}, "list_of_orders": [{"order": "parallel spins", "energy_meV_per_magnetic_atom": 0}, {"order": "spins opposed in none of the Ti–Ti pairs at 3.56 Å, none at 6.34 Å, none at 6.36 Å and all at 7.88 Å", "energy_meV_per_magnetic_atom": 1.3}, {"order": "spins opposed in 1/4 of the Ti–Ti pairs at 3.56 Å, none at 6.34 Å, half at 6.36 Å and half at 7.88 Å (0.2 to 0.6 μB on Ti)", "energy_meV_per_magnetic_atom": 13.5}, {"order": "the ground state's order (spins opposed in 1/4 of the Ti–Ti pairs at 3.56 Å, all at 6.34 Å, half at 6.36 Å and half at 7.88 Å)", "energy_meV_per_magnetic_atom": 15.3}]}, "structure": {"cell": {"a": 6.36, "b": 6.362, "c": 7.927, "alpha": 73.87, "beta": 82.18, "gamma": 60.26}, "sites": [["In", "2i", 0.3184, 0.834, 0.4914], ["Ti", "1a", 0, 0, 0], ["Ti", "2i", 0.3621, 0.3017, 0.9999], ["Se", "2i", 0.0019, 0.2694, 0.1881], ["Se", "2i", 0.3252, 0.0787, 0.7909], ["Se", "2i", 0.3356, 0.5933, 0.1962]], "relaxed_in": "r²SCAN", "starting_structure": "a calculated one from the Alexandria database"}, "ground_state": {"method": "r²SCAN", "program": "dft", "energy_above_hull_meV_per_atom": 53}, "notes_on_the_results": {"notes": ["By their coarse meshes of k-points, the list's energies can be several meV off.", "The crystal's relaxation began in space group C2/m with 11 atoms in the primitive cell, and didn't keep that symmetry.", "The magnetic order is undecided, since the lowest states are too close to rank with confidence. One of them has a net moment of 2.0 μB per formula unit, and the values are for another. Spins are parallel out to 3.66 Å, and opposed in all of the Ti2–Ti2 pairs at 3.72 Å and in all of the Ti1–Ti2 pairs at 3.86 Å. The spins form (010) layers 1.6 to 2.1 Å apart, three up and three down.", "This is the lowest state found from 14 collinear starts. The list's distances and energies, per Ti, are from rougher runs with fewer k-points, on the structure relaxed from parallel spins. With the two compared states relaxed and with the full k-points, this state lies 1.5 meV per Ti below parallel spins. The list leaves out further states, from +15.7 up.", "This order ends lower than in the list, after a relaxation that shifts atoms by up to 0.12 Å."]}}